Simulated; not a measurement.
{"material": "amorphous SiO₂/largely crystalline HfO₂ with an oxide layer of 50% Ba and 50% La", "family": "dipole layers between amorphous silica and largely crystalline hafnia", "design": {"dopant": "Ba", "codopant": "La", "share": 50}, "added_cations_1e14_per_cm2": {"Ba": 3.63, "La": 3.63}, "method": "Learned potentials made this structure. NEP89 quenched the two films, and PET-MAD relaxed them, and then, with every mass set to 25 u, melted the middle of the stack at 5000 K, held it at 3200 K for 4.5 ps, cooled it to 1400 K in 9 ps and then to 100 K, and relaxed it. r²SCAN at 500 eV (PAW, Γ point, dipole correction) then relaxed it for up to 12 steps, towards 0.12 eV/Å. Atoms tagged 0 stayed where the potentials put them, and those tagged 2 moved as one body. The undoped stacks' and crystalline oxides' values were calculated beforehand in the DFT code, with the same PAW files. A threshold shift is the vacuum step of a blank, which is the same stack with a layer of HfO₂, less this stack's.", "check_against_measurements": "This method missed its check: for six elements, differences between mean shifts were 0.32 V off, where 0.25 was allowed and predicting no change gives 0.44. That supports a large change's direction, and not its size. The other quantities are unchecked. No measured shift was compared for Ba.", "limits": "There is no silicon channel, gate metal or fixed charge, and the layer was put at the interface by hand. The potentials have no explicit long-range electrostatics. PET-MAD's energies favour large dipoles more than r²SCAN's do, so it probably exaggerates differences between layers. The slab's free faces can set its gap. The melt's height is fixed by an assumed volume for each oxide, which the added thickness mostly repeats.", "note": "This is one small glass. Its step scatters from glass to glass by 0.6 to 1.2 V, depending on the layer, so only the mean of many is a prediction. A state's shares are as the DFT code divides it among the atoms, and another division would give other shares.", "zero_of_the_shifts": "The blank only adds HfO₂ to HfO₂, which should shift nothing, yet its vacuum step lies 0.26 ± 0.05 V from that of the stack with no layer, for an unknown cause. So the zero of these shifts is unsure by about that much, and those from the blank were mostly more negative than the measured ones.", "threshold_shift_of_all_cells_V": {"mean": -1.017, "standard_error": 0.071, "cells": 128, "mean_from_the_stack_with_no_layer": -0.752}, "r2SCAN": {"vacuum_step_hafnia_less_silica_eV": -0.796, "slab_gap_eV": 4.189, "highest_filled_state_shares": {"O": 0.95, "Si": 0.03, "Hf": 0.0, "La": 0.0, "Ba": 0.02}, "lowest_empty_state_shares": {"O": 0.4, "Si": 0.0, "Hf": 0.6, "La": 0.0, "Ba": 0.0}, "threshold_shift_V": -1.045, "largest_force_left_eV_per_angstrom": 0.098, "dopants": {"Ba": {"effective_coordination_number": 4.97, "oxygen_bond_angstrom": 2.745, "share_of_its_oxygens_on_Si": 0.67, "share_of_its_oxygens_on_Hf": 0.43}, "La": {"effective_coordination_number": 5.47, "oxygen_bond_angstrom": 2.444, "share_of_its_oxygens_on_Si": 0.41, "share_of_its_oxygens_on_Hf": 0.59}}, "Si_O_Si_bridges": 42, "oxygens_on_one_Si": 12, "O_O_bonds": 0}, "structure_from_the_learned_potentials": {"cell_angstrom": [10.5, 10.5, 30.0], "elements": "O Si O Si O O Si Si O Si O Si O O O O Si O O O O Si Si O O O Si O O O O O Si O O O O Si O O O O Si O O Si Si Si O O O Si O O Si O O O O O O Si Si O O O O O Si Si Si Si O Hf O O Hf O O O Hf Hf O O O Hf O Hf O Hf O O Hf O O O O Hf O O O O O Hf Hf O O Hf Hf O O Hf Hf O Hf O O Hf O O O O O O O O Hf O Hf O Hf O O O O O O Hf O O O Hf Hf Hf La O O La Ba O O O Ba O O La Ba La O O Ba O", "tags": "001110000111110001010111100110010101011101101011111100110110000000000011112222222112121111212222121111112121222222222121111222211122121211112111111111111111111111", "positions_angstrom": [[10.264, 2.8, 5.485], [2.263, 7.018, 7.029], [2.696, 6.339, 11.067], [9.007, 1.131, 10.721], [4.052, 8.515, 10.14], [3.798, 2.827, 8.274], [10.419, 5.594, 7.525], [8.931, 3.667, 5.994], [3.517, 6.931, 6.026], [2.382, 6.109, 12.65], [5.876, 2.029, 9.626], [4.22, 2.225, 9.726], [6.922, 7.79, 11.898], [5.901, 10.289, 10.878], [2.628, 7.058, 8.61], [5.298, 7.05, 7.85], [6.586, 6.3, 8.442], [8.226, 1.185, 12.077], [7.691, 7.498, 8.507], [8.938, 6.522, 10.621], [1.378, 5.684, 6.846], [0.792, 10.462, 14.92], [4.304, 9.936, 10.828], [9.32, 2.628, 10.09], [0.041, 0.476, 10.784], [4.754, 1.205, 6.333], [3.985, 2.627, 6.67], [8.081, 0.52, 9.5], [1.687, 9.941, 16.143], [5.816, 10.239, 8.304], [1.142, 0.468, 6.115], [1.035, 5.272, 12.893], [9.658, 3.0, 8.555], [1.626, 10.032, 13.563], [2.437, 2.69, 6.122], [3.654, 5.213, 13.184], [10.167, 6.987, 8.301], [7.441, 6.412, 11.336], [3.836, 3.093, 10.982], [3.61, 0.692, 10.026], [7.506, 3.908, 5.208], [1.518, 8.619, 10.64], [6.49, 0.511, 9.528], [3.308, 9.922, 7.425], [0.459, 3.966, 15.998], [5.055, 7.336, 6.263], [0.444, 9.616, 9.96], [9.063, 7.477, 9.35], [6.514, 5.793, 10.019], [5.311, 3.961, 14.745], [9.505, 8.919, 9.858], [1.522, 2.804, 15.683], [1.452, 8.335, 6.521], [1.031, 9.946, 8.522], [2.709, 7.615, 10.101], [2.209, 2.253, 17.029], [5.306, 8.948, 6.039], [2.084, 5.795, 18.657], [3.855, 9.839, 12.36], [5.923, 6.235, 5.397], [10.247, 4.506, 8.707], [1.723, 9.815, 7.1], [6.281, 4.722, 5.969], [6.855, 5.044, 7.458], [4.933, 3.802, 6.041], [8.547, 2.899, 7.376], [9.44, 5.187, 6.304], [0.447, 2.175, 7.97], [0.943, 2.064, 6.4], [4.836, 10.209, 6.998], [2.989, 9.118, 13.553], [3.813, 4.577, 14.682], [0.583, 5.104, 21.101], [0.38, 9.214, 19.512], [0.593, 6.347, 24.729], [0.587, 8.789, 24.791], [9.342, 2.401, 24.368], [2.338, 6.396, 22.77], [4.088, 6.346, 24.728], [2.339, 1.149, 22.786], [2.338, 7.642, 24.36], [5.734, 1.405, 20.688], [7.217, 2.711, 20.556], [9.339, 9.121, 22.977], [8.968, 8.257, 20.063], [5.841, 2.401, 24.368], [6.16, 8.157, 19.797], [7.605, 9.491, 19.206], [0.181, 8.299, 17.77], [2.334, 6.138, 20.582], [5.836, 6.4, 22.77], [2.736, 3.308, 14.656], [0.592, 4.984, 23.252], [2.339, 3.867, 22.971], [7.59, 8.789, 24.792], [0.59, 3.546, 24.787], [7.59, 0.14, 21.058], [9.339, 7.645, 24.361], [7.614, 5.488, 21.073], [0.863, 7.599, 20.577], [6.021, 5.431, 18.97], [4.073, 5.123, 21.152], [2.348, 10.102, 19.294], [9.522, 6.436, 20.642], [4.089, 10.236, 23.268], [9.22, 2.822, 19.064], [9.342, 6.397, 22.774], [7.654, 4.156, 19.178], [7.591, 10.237, 23.271], [5.841, 3.872, 22.973], [7.591, 1.104, 24.745], [2.34, 2.399, 24.369], [0.589, 10.236, 23.269], [9.343, 3.867, 22.969], [7.593, 4.983, 23.25], [0.593, 1.102, 24.745], [4.088, 8.787, 24.789], [9.384, 1.489, 20.554], [4.091, 1.101, 24.744], [3.982, 2.238, 20.186], [8.134, 3.305, 14.477], [7.041, 3.57, 17.384], [0.487, 10.499, 21.177], [5.841, 9.125, 22.981], [7.593, 3.546, 24.783], [5.84, 1.153, 22.786], [5.839, 7.643, 24.36], [4.176, 10.387, 21.2], [9.378, 8.262, 16.163], [9.389, 0.13, 19.073], [4.089, 4.983, 23.252], [2.338, 9.122, 22.978], [9.222, 5.46, 18.929], [9.34, 1.148, 22.788], [0.254, 6.953, 15.476], [7.588, 6.349, 24.723], [5.777, 0.177, 19.022], [2.389, 1.158, 20.677], [0.858, 2.333, 20.301], [3.824, 7.528, 20.457], [4.089, 3.544, 24.785], [6.694, 2.83, 15.636], [4.312, 9.171, 19.503], [5.647, 6.349, 20.637], [9.44, 5.294, 14.287], [7.77, 8.818, 17.353], [5.866, 1.054, 15.474], [0.698, 3.868, 18.458], [6.4, 3.294, 12.151], [8.099, 7.052, 15.23], [7.703, 5.286, 12.454], [0.811, 1.612, 14.777], [1.617, 2.731, 12.106], [2.495, 7.583, 13.342], [4.102, 8.676, 17.596], [3.888, 0.308, 16.53], [5.993, 6.757, 16.746], [2.138, 7.335, 16.658], [3.962, 9.172, 14.822], [9.774, 9.856, 14.966], [7.04, 9.654, 13.441], [3.612, 5.673, 15.82]]}, "structure_after_r2SCAN": {"cell_angstrom": [10.5, 10.5, 30.0], "elements": "O Si O Si O O Si Si O Si O Si O O O O Si O O O O Si Si O O O Si O O O O O Si O O O O Si O O O O Si O O Si Si Si O O O Si O O Si O O O O O O Si Si O O O O O Si Si Si Si O Hf O O Hf O O O Hf Hf O O O Hf O Hf O Hf O O Hf O O O O Hf O O O O O Hf Hf O O Hf Hf O O Hf Hf O Hf O O Hf O O O O O O O O Hf O Hf O Hf O O O O O O Hf O O O Hf Hf Hf La O O La Ba O O O Ba O O La Ba La O O Ba O", "tags": "001110000111110001010111100110010101011101101011111100110110000000000011112222222112121111212222121111112121222222222121111222211122121211112111111111111111111111", "positions_angstrom": [[10.264, 2.8, 5.485], [2.263, 7.018, 7.029], [2.583, 6.305, 11.078], [8.964, 1.133, 10.734], [4.004, 8.482, 10.219], [3.798, 2.827, 8.274], [10.419, 5.594, 7.525], [8.931, 3.667, 5.994], [3.517, 6.931, 6.026], [2.234, 6.121, 12.666], [5.822, 2.018, 9.678], [4.165, 2.214, 9.738], [6.941, 7.813, 11.901], [5.802, 10.277, 10.921], [2.628, 7.058, 8.61], [5.298, 7.05, 7.85], [6.586, 6.3, 8.442], [8.198, 1.209, 12.1], [7.691, 7.498, 8.507], [8.923, 6.518, 10.615], [1.378, 5.684, 6.846], [0.591, 10.408, 14.977], [4.2, 9.938, 10.856], [9.294, 2.614, 10.076], [0.003, 0.478, 10.779], [4.754, 1.205, 6.333], [3.985, 2.627, 6.67], [8.016, 0.501, 9.55], [1.468, 9.857, 16.198], [5.816, 10.239, 8.304], [1.142, 0.468, 6.115], [0.868, 5.318, 12.916], [9.658, 3.0, 8.555], [1.408, 9.989, 13.606], [2.437, 2.69, 6.122], [3.455, 5.17, 13.23], [10.167, 6.987, 8.301], [7.426, 6.426, 11.33], [3.749, 3.067, 10.996], [3.56, 0.674, 9.985], [7.506, 3.908, 5.208], [1.469, 8.606, 10.633], [6.423, 0.496, 9.579], [3.308, 9.922, 7.425], [0.23, 3.909, 16.09], [5.055, 7.336, 6.263], [0.416, 9.622, 9.952], [9.058, 7.473, 9.348], [6.494, 5.808, 10.017], [5.074, 3.906, 14.806], [9.484, 8.927, 9.833], [1.306, 2.757, 15.77], [1.452, 8.335, 6.521], [1.031, 9.946, 8.522], [2.658, 7.588, 10.119], [2.003, 2.195, 17.101], [5.306, 8.948, 6.039], [1.758, 5.698, 18.794], [3.637, 9.92, 12.355], [5.923, 6.235, 5.397], [10.247, 4.506, 8.707], [1.723, 9.815, 7.1], [6.281, 4.722, 5.969], [6.855, 5.044, 7.458], [4.933, 3.802, 6.041], [8.547, 2.899, 7.376], [9.44, 5.187, 6.304], [0.447, 2.175, 7.97], [0.943, 2.064, 6.4], [4.836, 10.209, 6.998], [2.822, 9.154, 13.567], [3.59, 4.555, 14.743], [0.265, 5.038, 21.24], [0.066, 9.153, 19.645], [0.27, 6.298, 24.869], [0.265, 8.74, 24.931], [9.02, 2.352, 24.508], [2.016, 6.347, 22.911], [3.766, 6.297, 24.868], [2.017, 1.1, 22.927], [2.016, 7.593, 24.5], [5.411, 1.337, 20.823], [6.815, 2.691, 20.641], [9.017, 9.072, 23.118], [8.664, 8.207, 20.2], [5.519, 2.352, 24.508], [5.853, 8.106, 19.939], [7.3, 9.428, 19.328], [-0.083, 8.248, 17.892], [2.015, 6.066, 20.716], [5.514, 6.351, 22.91], [2.491, 3.305, 14.726], [0.269, 4.935, 23.393], [2.017, 3.818, 23.111], [7.268, 8.74, 24.933], [0.268, 3.497, 24.927], [7.28, 0.096, 21.183], [9.017, 7.596, 24.501], [7.304, 5.438, 21.2], [0.552, 7.532, 20.696], [5.682, 5.38, 19.111], [3.753, 5.073, 21.3], [2.037, 10.026, 19.429], [9.216, 6.384, 20.786], [3.767, 10.186, 23.409], [8.876, 2.766, 19.226], [9.02, 6.348, 22.914], [7.344, 4.144, 19.308], [7.269, 10.188, 23.411], [5.519, 3.822, 23.114], [7.269, 1.055, 24.886], [2.018, 2.35, 24.509], [0.267, 10.187, 23.41], [9.021, 3.818, 23.109], [7.271, 4.934, 23.39], [0.271, 1.053, 24.885], [3.766, 8.738, 24.929], [9.077, 1.416, 20.687], [3.769, 1.052, 24.884], [3.658, 2.165, 20.342], [7.885, 3.307, 14.502], [6.878, 3.766, 17.399], [0.166, 10.432, 21.316], [5.519, 9.076, 23.121], [7.271, 3.497, 24.924], [5.518, 1.104, 22.927], [5.517, 7.594, 24.5], [3.859, 10.302, 21.335], [9.161, 8.248, 16.264], [9.082, 0.075, 19.199], [3.767, 4.934, 23.392], [2.016, 9.073, 23.118], [8.938, 5.416, 19.068], [9.018, 1.099, 22.928], [0.045, 6.966, 15.554], [7.266, 6.3, 24.864], [5.464, 0.115, 19.135], [2.078, 1.078, 20.814], [0.553, 2.243, 20.389], [3.5, 7.45, 20.529], [3.767, 3.495, 24.925], [6.503, 2.855, 15.731], [4.004, 9.108, 19.619], [5.32, 6.297, 20.771], [9.281, 5.305, 14.35], [7.538, 8.752, 17.484], [5.708, 1.068, 15.65], [0.366, 3.789, 18.57], [6.291, 3.321, 12.216], [7.901, 7.034, 15.313], [7.652, 5.297, 12.453], [0.615, 1.559, 14.857], [1.526, 2.768, 12.164], [2.41, 7.6, 13.324], [3.828, 8.62, 17.701], [3.694, 0.271, 16.617], [5.798, 6.684, 16.849], [1.9, 7.265, 16.832], [3.802, 9.269, 14.822], [9.559, 9.82, 15.025], [7.006, 9.678, 13.474], [3.391, 5.66, 15.872]]}, "run_times": ["melt and quench of 2 cells with the learned potential PET-MAD, 64 runs (162 atoms): 1,986 to 5,332 s each on 4 vCPUs (AMD EPYC, Intel Xeon).", "r²SCAN relaxation, 128 runs (162 atoms): 138 to 1,000 s each on 16 vCPUs (AMD EPYC, Intel Xeon).", "HSE06 single point, 4 runs (162 atoms): 457 to 751 s each on 16 vCPUs (AMD EPYC)."]}